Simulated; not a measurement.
{"material": "monolayer ZrSe₃ on Zr(10-10)", "family": "contacts to monolayer semiconductors", "design": {"channel": "ZrSe3", "contact": "Zr", "face": "(10-10)"}, "system": "monolayer ZrSe₃ on Zr(10-10)", "channel": "ZrSe₃", "contact": "Zr", "contact_structure": "hcp", "contact_face": "(10-10)", "method": "One unstrained sheet on a slab of the contact, relaxed in r²SCAN+rVV10 by our DFT code, with 0.1 eV of Gaussian smearing, from a structure that the learned potential PET-MAD had chosen and relaxed. The free sheet's HSE06 band edges, with spin–orbit shifts from r²SCAN in VASP, are placed by the electrostatic potential at the sheet's innermost atoms. The values are the cells' weighted mean.", "check_against_measurements": {"summary": "Against published spectra of 18 monolayers on clean conductors (such as those of Bruix et al.), hole barriers were 0.20 eV off (root mean square, and 0.64 at worst), and the change from one channel to another 0.13 eV off, while three monolayer transistors' electron barriers (Xing et al. and Liu et al.) were 0.16 to 0.63 eV under the calculated ones. The change from one contact to another is much less sure: in those spectra it was 0.23 eV off, no better than predicting no change (0.20), and in devices, mostly of thicker flakes that were calculated as one sheet, it was 0.34 eV off against 0.42, a gain that rests on one laboratory's series, with only 5 of 14 large calculated changes measured at half their size or more. One more measured contact gave no result, as its relaxation didn't settle. A later comparison, with one spectrum each of MoSSe, WSSe, PtTe₂, phosphorene, arsenene and PbI₂ (such as that of Sakano et al.), was worse: their hole barriers were 0.38 eV off (0.73 for phosphorene), and a change of channel 0.41 eV, against 0.73 for predicting none. Beyond those, only the dichalcogenides of Mo and W, PtSe₂, InSe and GaSe were compared. The other properties, the metallic compounds and most of the other contacts weren't.", "properties": {"electron barrier": {"bar": "missed, with an error of 0.23 eV in a change of contact in spectra, against 0.20 for predicting no change, though it met the bar in devices and, over all the spectra, for a change of channel", "least_change_taken_as_resolved": "0.45 eV"}, "hole barrier": {"bar": "missed, with an error of 0.23 eV in a change of contact in spectra, against 0.20 for predicting no change, though it met the bar in devices and, over all the spectra, for a change of channel", "least_change_taken_as_resolved": "0.45 eV"}}, "failed": {"a barrier's change between two contacts, against spectra": "an error in a change of 0.23 eV, against a bar of 0.40 and 0.20 for predicting no change, though it beat that against devices"}}, "limits": "This is an ideal, clean and static contact to an undoped sheet, unlike a metal that is evaporated straight onto one. The free sheet's edges are moved rigidly, which leaves out the contact's screening of the gap and the mixing of their states. Barriers read from transistors can be far lower. Only pure Fe, Co and Ni have spin, and no charge density wave is looked for, though a contact's free top layer can relax into one. The sheet can shift one thin slab's work function by up to about 0.3 eV.", "caution": "Some of these results are doubtful; see the notes after them.", "definitions": "The electron barrier is the sheet's conduction edge less the Fermi level, and the hole barrier the Fermi level less its valence edge. The spacing is between the two facing planes of atoms. The work of separation parts the two without letting either relax.", "free_sheet": {"structure": "ZrSe₃ type", "lattice_A": [3.761, 5.448], "ionisation_energy_eV": 5.752, "electron_affinity_eV": 4.528}, "values": {"electron_barrier_eV": 0.115, "hole_barrier_eV": 1.109, "work_function_of_slab_underside_eV": 3.779, "vacuum_level_change_on_adding_sheet_eV": 1.631, "rigid_work_of_separation_J_per_m2": 5.634, "spacing_between_outer_planes_A": 1.505}, "cells": [{"contact_thickness": "6 planes", "contact_strains": [0.0405, -0.0121], "area_A2": 102.46, "weight": 0.5, "values": {"electron_barrier_eV": 0.056, "hole_barrier_eV": 1.168, "work_function_of_slab_underside_eV": 3.782, "vacuum_level_change_on_adding_sheet_eV": 1.583, "rigid_work_of_separation_J_per_m2": 5.436, "spacing_between_outer_planes_A": 1.589}, "largest_force_eV_per_A": 0.037, "structure_from_learned_potential": {"cell_A": [[3.761, 5.448, 0.0], [-11.283, 10.897, 0.0], [0.0, 0.0, 28.706]], "symbols": ["Zr", "Zr", "Se", "Se", "Se", "Se", "Se", "Se", "Zr", "Zr", "Se", "Se", "Se", "Se", "Se", "Se", "Zr", "Zr", "Se", "Se", "Se", "Se", "Se", "Se", "Zr", "Zr", "Se", "Se", "Se", "Se", "Se", "Se", "Zr", "Zr", "Se", "Se", "Se", "Se", "Se", "Se", "Zr", "Zr", "Zr", "Zr", "Zr", "Zr", "Zr", "Zr", "Zr", "Zr", "Zr", "Zr", "Zr", "Zr", "Zr", "Zr", "Zr", "Zr", "Zr", "Zr", "Zr", "Zr", "Zr", "Zr", "Zr", "Zr", "Zr", "Zr", "Zr", "Zr", "Zr", "Zr", "Zr", "Zr", "Zr", "Zr"], "positions_A": [[-7.554, 10.806, 20.039], [-5.835, 13.53, 16.773], [-7.089, 12.191, 14.41], [-5.62, 11.933, 21.639], [-8.124, 14.851, 15.648], [-5.672, 15.14, 21.7], [-7.383, 13.539, 19.076], [-5.63, 16.251, 18.048], [-3.701, 5.49, 19.906], [-1.606, 8.294, 17.146], [-2.503, 7.269, 14.917], [-1.894, 6.749, 21.562], [-5.023, 9.071, 14.922], [-1.866, 9.686, 21.455], [-3.76, 8.162, 18.774], [-1.886, 10.89, 17.962], [-3.826, 10.826, 19.91], [-2.155, 13.49, 17.153], [-3.744, 12.149, 15.47], [-1.899, 12.061, 21.476], [-5.251, 14.992, 14.381], [-1.873, 15.004, 21.545], [-4.024, 13.558, 18.924], [-2.031, 16.257, 17.897], [-0.002, -0.012, 20.04], [1.881, 2.717, 17.472], [0.597, 1.487, 15.646], [1.89, 1.163, 21.641], [-0.435, 4.145, 14.403], [1.864, 4.26, 21.632], [-0.14, 2.792, 19.07], [1.867, 5.529, 18.048], [0.027, 5.518, 20.037], [2.074, 8.258, 16.768], [1.483, 6.791, 14.38], [1.904, 6.629, 21.706], [-0.019, 9.64, 15.471], [1.853, 9.818, 21.617], [0.263, 8.219, 18.918], [2.029, 10.975, 17.892], [-0.001, -0.002, 13.5], [1.882, 2.722, 13.579], [-2.559, 5.339, 13.229], [-6.904, 8.185, 13.269], [-0.624, 8.155, 13.271], [-4.968, 11.001, 13.232], [0.623, 5.397, 12.283], [-1.243, 2.679, 12.259], [-5.646, 5.449, 12.188], [-6.284, 13.659, 12.261], [-3.766, 8.168, 12.549], [-8.148, 10.944, 12.286], [2.821, 4.086, 10.51], [0.94, 1.362, 10.51], [-3.448, 4.086, 10.51], [-4.074, 12.259, 10.51], [-1.567, 6.81, 10.51], [-5.955, 9.534, 10.51], [-0.313, 4.086, 9.617], [1.567, 6.81, 9.617], [-2.821, 9.534, 9.617], [-7.209, 12.259, 9.617], [-4.701, 6.81, 9.617], [-9.089, 9.534, 9.617], [1.88, 2.724, 7.808], [0.0, 0.0, 7.808], [-0.627, 8.172, 7.808], [-5.015, 10.896, 7.808], [-2.507, 5.448, 7.808], [-6.895, 8.172, 7.808], [-1.254, 2.724, 7.0], [0.627, 5.448, 7.0], [-3.761, 8.172, 7.0], [-8.149, 10.896, 7.0], [-5.642, 5.448, 7.0], [-6.268, 13.621, 7.0]]}, "structure_after_dft": {"cell_A": [[3.761, 5.448, 0.0], [-11.283, 10.897, 0.0], [0.0, 0.0, 28.706]], "symbols": ["Zr", "Zr", "Se", "Se", "Se", "Se", "Se", "Se", "Zr", "Zr", "Se", "Se", "Se", "Se", "Se", "Se", "Zr", "Zr", "Se", "Se", "Se", "Se", "Se", "Se", "Zr", "Zr", "Se", "Se", "Se", "Se", "Se", "Se", "Zr", "Zr", "Se", "Se", "Se", "Se", "Se", "Se", "Zr", "Zr", "Zr", "Zr", "Zr", "Zr", "Zr", "Zr", "Zr", "Zr", "Zr", "Zr", "Zr", "Zr", "Zr", "Zr", "Zr", "Zr", "Zr", "Zr", "Zr", "Zr", "Zr", "Zr", "Zr", "Zr", "Zr", "Zr", "Zr", "Zr", "Zr", "Zr", "Zr", "Zr", "Zr", "Zr"], "positions_A": [[-7.5, 10.789, 20.063], [-5.821, 13.54, 16.767], [-7.087, 12.178, 14.373], [-5.617, 12.096, 21.512], [-8.104, 14.831, 15.679], [-5.686, 15.091, 21.624], [-7.355, 13.534, 19.038], [-5.587, 16.265, 18.005], [-3.727, 5.508, 19.982], [-1.661, 8.298, 17.185], [-2.53, 7.248, 14.972], [-1.889, 6.918, 21.494], [-4.993, 9.097, 14.972], [-1.855, 9.537, 21.398], [-3.763, 8.175, 18.817], [-1.883, 10.898, 17.963], [-3.801, 10.844, 19.983], [-2.104, 13.498, 17.184], [-3.741, 12.186, 15.526], [-1.91, 12.266, 21.398], [-5.245, 15.002, 14.349], [-1.875, 14.878, 21.495], [-4.019, 13.587, 18.889], [-2.014, 16.268, 17.886], [-0.001, 0.0, 19.978], [1.878, 2.726, 17.508], [0.579, 1.515, 15.679], [1.887, 1.173, 21.556], [-0.437, 4.168, 14.373], [1.869, 4.28, 21.558], [-0.172, 2.814, 19.039], [1.823, 5.532, 18.004], [-0.025, 5.56, 20.061], [2.056, 8.255, 16.767], [1.482, 6.792, 14.349], [1.922, 6.703, 21.623], [-0.023, 9.608, 15.526], [1.852, 9.712, 21.516], [0.254, 8.211, 18.89], [2.009, 10.977, 17.886], [-0.001, 0.0, 13.538], [1.88, 2.724, 13.618], [-2.639, 5.329, 13.272], [-6.853, 8.152, 13.32], [-0.67, 8.194, 13.32], [-4.885, 11.017, 13.273], [0.601, 5.418, 12.245], [-1.255, 2.693, 12.229], [-5.642, 5.448, 12.108], [-6.268, 13.652, 12.229], [-3.761, 8.173, 12.599], [-8.124, 10.927, 12.244], [2.821, 4.086, 10.636], [0.94, 1.362, 10.636], [-3.448, 4.086, 10.636], [-4.074, 12.259, 10.636], [-1.567, 6.81, 10.636], [-5.955, 9.534, 10.636], [-0.313, 4.086, 9.54], [1.567, 6.81, 9.54], [-2.821, 9.534, 9.54], [-7.209, 12.259, 9.54], [-4.701, 6.81, 9.54], [-9.089, 9.534, 9.54], [1.88, 2.724, 7.891], [0.0, 0.0, 7.891], [-0.627, 8.172, 7.891], [-5.015, 10.896, 7.891], [-2.507, 5.448, 7.891], [-6.895, 8.172, 7.891], [-1.254, 2.724, 6.944], [0.627, 5.448, 6.944], [-3.761, 8.172, 6.944], [-8.149, 10.896, 6.944], [-5.642, 5.448, 6.944], [-6.268, 13.621, 6.944]]}}, {"contact_thickness": "8 planes", "contact_strains": [0.0405, -0.0121], "area_A2": 102.46, "weight": 0.5, "values": {"electron_barrier_eV": 0.174, "hole_barrier_eV": 1.05, "work_function_of_slab_underside_eV": 3.777, "vacuum_level_change_on_adding_sheet_eV": 1.679, "rigid_work_of_separation_J_per_m2": 5.832, "spacing_between_outer_planes_A": 1.421}, "largest_force_eV_per_A": 0.03, "structure_from_learned_potential": {"cell_A": [[3.761, 5.448, 0.0], [-11.283, 10.897, 0.0], [0.0, 0.0, 31.748]], "symbols": ["Zr", "Zr", "Se", "Se", "Se", "Se", "Se", "Se", "Zr", "Zr", "Se", "Se", "Se", "Se", "Se", "Se", "Zr", "Zr", "Se", "Se", "Se", "Se", "Se", "Se", "Zr", "Zr", "Se", "Se", "Se", "Se", "Se", "Se", "Zr", "Zr", "Se", "Se", "Se", "Se", "Se", "Se", "Zr", "Zr", "Zr", "Zr", "Zr", "Zr", "Zr", "Zr", "Zr", "Zr", "Zr", "Zr", "Zr", "Zr", "Zr", "Zr", "Zr", "Zr", "Zr", "Zr", "Zr", "Zr", "Zr", "Zr", "Zr", "Zr", "Zr", "Zr", "Zr", "Zr", "Zr", "Zr", "Zr", "Zr", "Zr", "Zr", "Zr", "Zr", "Zr", "Zr", "Zr", "Zr", "Zr", "Zr", "Zr", "Zr", "Zr", "Zr"], "positions_A": [[-6.604, 16.201, 22.575], [-4.746, 19.021, 19.742], [-6.622, 17.732, 18.444], [-4.801, 17.445, 24.287], [-7.949, 20.441, 17.22], [-4.651, 20.336, 24.198], [-6.697, 18.923, 21.592], [-4.862, 21.652, 20.576], [-2.883, 10.689, 23.198], [-0.973, 13.354, 20.195], [-3.204, 12.052, 18.452], [-0.908, 11.837, 24.734], [-2.124, 15.007, 18.497], [-1.097, 15.043, 24.748], [-2.9, 13.472, 22.017], [-0.812, 16.061, 21.11], [-2.799, 16.184, 22.889], [-0.638, 19.315, 19.861], [-3.478, 17.884, 17.335], [-1.069, 17.419, 24.631], [-1.497, 20.422, 17.259], [-1.079, 20.517, 24.317], [-2.725, 18.996, 21.522], [-0.775, 21.831, 20.72], [0.913, 5.197, 22.768], [2.583, 8.084, 19.644], [1.615, 6.651, 17.235], [2.869, 6.366, 24.311], [0.326, 9.295, 18.549], [2.881, 9.41, 24.459], [0.983, 7.921, 21.877], [2.72, 10.7, 20.842], [0.914, 10.653, 23.012], [2.646, 13.435, 20.28], [1.014, 12.487, 18.454], [2.898, 11.78, 24.532], [1.025, 15.081, 16.854], [2.848, 14.917, 24.7], [0.834, 13.412, 22.192], [2.68, 16.149, 21.133], [0.079, -0.011, 16.299], [1.842, 2.738, 16.279], [-2.644, 5.375, 16.346], [-6.82, 8.229, 16.325], [-0.673, 8.059, 16.384], [-4.988, 10.99, 16.47], [0.573, 5.413, 15.085], [-1.308, 2.67, 15.096], [-5.544, 5.568, 14.927], [-6.22, 13.647, 15.107], [-3.784, 8.144, 14.997], [-8.088, 10.969, 15.184], [2.821, 4.086, 13.427], [0.94, 1.362, 13.427], [-3.448, 4.086, 13.427], [-4.074, 12.259, 13.427], [-1.567, 6.81, 13.427], [-5.955, 9.534, 13.427], [-0.313, 4.086, 12.365], [1.567, 6.81, 12.365], [-2.821, 9.534, 12.365], [-7.209, 12.259, 12.365], [-4.701, 6.81, 12.365], [-9.089, 9.534, 12.365], [1.88, 2.724, 10.543], [0.0, 0.0, 10.543], [-0.627, 8.172, 10.543], [-5.015, 10.896, 10.543], [-2.507, 5.448, 10.543], [-6.895, 8.172, 10.543], [-1.254, 2.724, 9.626], [0.627, 5.448, 9.626], [-3.761, 8.172, 9.626], [-8.149, 10.896, 9.626], [-5.642, 5.448, 9.626], [-6.268, 13.621, 9.626], [0.94, 1.362, 7.841], [2.821, 4.086, 7.841], [-1.567, 6.81, 7.841], [-5.955, 9.534, 7.841], [-3.448, 4.086, 7.841], [-4.074, 12.259, 7.841], [1.567, 6.81, 7.0], [-0.313, 4.086, 7.0], [-4.701, 6.81, 7.0], [-9.089, 9.534, 7.0], [-2.821, 9.534, 7.0], [-7.209, 12.259, 7.0]]}, "structure_after_dft": {"cell_A": [[3.761, 5.448, 0.0], [-11.283, 10.897, 0.0], [0.0, 0.0, 31.748]], "symbols": ["Zr", "Zr", "Se", "Se", "Se", "Se", "Se", "Se", "Zr", "Zr", "Se", "Se", "Se", "Se", "Se", "Se", "Zr", "Zr", "Se", "Se", "Se", "Se", "Se", "Se", "Zr", "Zr", "Se", "Se", "Se", "Se", "Se", "Se", "Zr", "Zr", "Se", "Se", "Se", "Se", "Se", "Se", "Zr", "Zr", "Zr", "Zr", "Zr", "Zr", "Zr", "Zr", "Zr", "Zr", "Zr", "Zr", "Zr", "Zr", "Zr", "Zr", "Zr", "Zr", "Zr", "Zr", "Zr", "Zr", "Zr", "Zr", "Zr", "Zr", "Zr", "Zr", "Zr", "Zr", "Zr", "Zr", "Zr", "Zr", "Zr", "Zr", "Zr", "Zr", "Zr", "Zr", "Zr", "Zr", "Zr", "Zr", "Zr", "Zr", "Zr", "Zr"], "positions_A": [[-6.596, 16.199, 22.629], [-4.698, 19.026, 19.749], [-6.585, 17.739, 18.441], [-4.771, 17.608, 24.178], [-7.937, 20.467, 17.186], [-4.642, 20.174, 24.106], [-6.679, 18.936, 21.527], [-4.816, 21.637, 20.51], [-2.886, 10.655, 23.198], [-1.018, 13.335, 20.214], [-3.124, 12.059, 18.504], [-0.878, 11.805, 24.664], [-2.122, 15.009, 18.514], [-1.104, 15.003, 24.688], [-2.94, 13.436, 22.009], [-0.814, 16.014, 21.086], [-2.841, 16.175, 22.904], [-0.679, 19.305, 19.862], [-3.449, 17.841, 17.26], [-1.065, 17.456, 24.562], [-1.5, 20.408, 17.211], [-1.076, 20.395, 24.241], [-2.697, 18.943, 21.512], [-0.793, 21.802, 20.689], [0.968, 5.169, 22.794], [2.636, 8.114, 19.589], [1.582, 6.694, 17.188], [2.887, 6.564, 24.192], [0.314, 9.308, 18.568], [2.916, 9.229, 24.341], [1.055, 7.892, 21.794], [2.788, 10.701, 20.786], [0.976, 10.599, 22.979], [2.668, 13.445, 20.333], [1.024, 12.539, 18.503], [2.916, 11.829, 24.396], [0.999, 15.063, 16.801], [2.883, 14.836, 24.626], [0.817, 13.383, 22.177], [2.678, 16.126, 21.125], [0.008, -0.071, 16.408], [1.871, 2.76, 16.328], [-2.664, 5.406, 16.38], [-6.781, 8.206, 16.348], [-0.702, 8.076, 16.412], [-4.96, 10.983, 16.503], [0.584, 5.419, 15.029], [-1.306, 2.69, 15.047], [-5.58, 5.547, 14.871], [-6.227, 13.641, 15.038], [-3.777, 8.145, 14.916], [-8.096, 10.944, 15.112], [2.821, 4.086, 13.582], [0.94, 1.362, 13.582], [-3.448, 4.086, 13.582], [-4.074, 12.259, 13.582], [-1.567, 6.81, 13.582], [-5.955, 9.534, 13.582], [-0.313, 4.086, 12.331], [1.567, 6.81, 12.331], [-2.821, 9.534, 12.331], [-7.209, 12.259, 12.331], [-4.701, 6.81, 12.331], [-9.089, 9.534, 12.331], [1.88, 2.724, 10.665], [0.0, 0.0, 10.665], [-0.627, 8.172, 10.665], [-5.015, 10.896, 10.665], [-2.507, 5.448, 10.665], [-6.895, 8.172, 10.665], [-1.254, 2.724, 9.598], [0.627, 5.448, 9.598], [-3.761, 8.172, 9.598], [-8.149, 10.896, 9.598], [-5.642, 5.448, 9.598], [-6.268, 13.621, 9.598], [0.94, 1.362, 7.908], [2.821, 4.086, 7.908], [-1.567, 6.81, 7.908], [-5.955, 9.534, 7.908], [-3.448, 4.086, 7.908], [-4.074, 12.259, 7.908], [1.567, 6.81, 6.962], [-0.313, 4.086, 6.962], [-4.701, 6.81, 6.962], [-9.089, 9.534, 6.962], [-2.821, 9.534, 6.962], [-7.209, 12.259, 6.962]]}}], "notes_on_the_results": {"notes": ["in the first cell, the atoms of the sheet's lowest plane lie from 0.96 to 2.29 Å over the contact's top plane, and the barriers are means over places that differ by up to 0.11 eV", "in the second cell, the atoms of the sheet's lowest plane lie from 0.40 to 2.17 Å over the contact's top plane, and the barriers are means over places that differ by up to 0.20 eV", "in the slab's own method the sheet's conduction edge lies at −0.15 eV from the Fermi level, so with 0.1 eV of smearing electrons enter that band and hold the Fermi level there; the electron barrier uses HSE06's edge with its spin–orbit shift, which lies at +0.26 eV from that one", "a bond in the sheet has changed by over 10%, so the barriers only say where the free sheet's edges would lie"]}, "run_times": ["starting structure from the learned potential PET-MAD, 2 runs (76 to 88 atoms): 66 to 92 s each on 16 vCPUs (AMD EPYC, Intel Xeon).", "r²SCAN+rVV10 relaxation in our DFT code, 2 runs (76 to 88 atoms): 2,986 to 4,642 s each on 16 vCPUs (Intel Xeon).", "r²SCAN+rVV10 single point in our DFT code, 2 runs (76 to 88 atoms): 81 to 137 s each on 60 vCPUs (AMD EPYC, Intel Xeon).", "r²SCAN+rVV10 single points on the whole and its two parts in our DFT code, 2 runs (76 to 88 atoms): 287 to 385 s each on 16 vCPUs (AMD EPYC)."]}